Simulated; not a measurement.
{"material": "HfO2, as a (111) film at +2% biaxial strain", "series": ["Fluorite oxides, in a cell of 32 formula units, as a (111) film at +2% strain: the host changes", "HfO2, in a cell of 32 formula units, as a film at +2% strain: the film's plane changes", "HfO2, in a cell of 32 formula units, as a (111) film: the strain changes"], "method": "Plane-wave PAW DFT in our DFT code, with static nuclei, in a neutral periodic cell of 32 formula units, Hf32O64. Structures were searched with the learned potential PET-MAD, which also proposed the steps, and relaxed on r²SCAN+rVV10's forces at the k-point (¼, ¼, ¼). Values in r²SCAN, PBEsol and LDA are each relaxed again in that functional, on its own lattice, and HSE06's are single points on the r²SCAN+rVV10 structures. Energies, gaps and charges are taken on four k-points that include Γ, after a search for lower electronic states, which also tries spin in the main method, and in the others if the gap is narrow. A gap is between the last filled and the first empty level there, a defect's included. The smooth cutoff is centred at 570 eV, or 510 eV in HSE06. The film is a bulk cell with no surfaces, whose plane is held at this strain from the same composition's stress-free polar phase (positive is tensile). It can stretch and shear out of that plane. The polar phase's long axis is a, its polar and spacer layers alternate along b, and its polar axis is c. Space groups are those of the pure oxides. Each phase was tested for a plateau by relaxing its atoms further, towards 0.001 eV/Å, and then its cell if they moved, and any fall of over 0.5 meV per formula unit was kept. Coordinations are Hoppe's effective ones, with their weighted bond lengths. Each rival phase is clamped to the same plane, in the lowest of the orientations that fit it best. The polar phase has the film's named orientation, and is listed again in its own lowest one, which is the fair match for its rivals. Lattices are in the first one's axes. The other methods keep the main one's orientations, which needn't be their lowest, as the functionals differ in how far they favour a denser one. A phase that wasn't found may last in an orientation that fits less well. Two cells' levels are lined up by the mean electrostatic potential at their O atoms. There is no vibrational, surface or interface energy.", "known_errors": ["The checks against measurements give mean differences, for r²SCAN+rVV10 unless another method is named. Our marks were set beforehand. A value's is in brackets, and changes between compositions or stresses have to be within 50% of their size, with 80% going the right way.", "The polar phase's lattice constants, against measured ones of HfO2 with Ce, Y or Zr and of ZrO2: 0.6% off on 16 values (mark 1%). This met our marks.", "The HSE06 gap, against a film of Hf0.5Zr0.5O2: 6% too high on 1 value (mark 10%). This met our marks.", "The tetragonal phase's energy over the monoclinic's at 0 K, against the heats of that change in hot HfO2 and ZrO2: 28% too high on 2 values (mark 30%); the change is 98% off. This missed our marks.", "Whether the dopants with which one lab found a high remanent polarisation (Y, La, Sr, Ba, Nd, Sm and Er) favour polar over monoclinic HfO2, at 6.25%, more than those with a low one (Al, Ga, In, Mg, Co and Ni): 42 of 42 pairs go the right way. This met our marks. The order within either group wasn't tested.", "Which way HfO2's phases move with more Y, Sr, Ba, Mg or Ce, against experiment: 5 of 6 go the right way. This met our marks. The wrong one is Mg's.", "Other dopants weren't checked, nor the effects of vacancies or strain.", "VASP's r²SCAN+rVV10 differs by 6% on 23 energies (of 36 meV per formula unit on average).", "In undoped crystals, on 33 energies (of 47 meV per formula unit on average), the differences from the RPA are 6% for r²SCAN+rVV10, 33% for r²SCAN, 13% for PBEsol, 35% for LDA and 50% for HSE06.", "A doped cell's stress-free phases are searched twice, the second time harder. So a lower form may remain.", "Another quasi-random arrangement of the dopants changed 84 energies between phases by 24% on average, and 28 meV per formula unit at most."], "doubts": ["Some of these results are doubtful; see the notes after them."], "energy_over_the_polar_phase_meV_per_formula_unit": {"monoclinic (P2₁/c)": {"r²SCAN+rVV10": -14.7, "r²SCAN": -18.3, "PBEsol": -21.4, "LDA": -17.5, "HSE06": -2.8, "methods_agree_on_the_sign": "yes"}, "antipolar orthorhombic (Pbca)": {"r²SCAN+rVV10": -8.8, "r²SCAN": -3.7, "PBEsol": -6.8, "LDA": -9.7, "HSE06": -3.1, "methods_agree_on_the_sign": "yes"}, "non-polar orthorhombic (Pbcn)": {"r²SCAN+rVV10": 55.6, "r²SCAN": 19.8, "PBEsol": 53.1, "HSE06": 9.3, "methods_agree_on_the_sign": "yes among these, but there is no value in LDA"}, "best-oriented polar": {"r²SCAN+rVV10": 0.0, "r²SCAN": 0.0, "PBEsol": 0.0, "LDA": 0.0, "HSE06": 0.0, "methods_agree_on_the_sign": "too close to tell"}}, "lowest_of_these": {"r²SCAN+rVV10": "monoclinic", "r²SCAN": "monoclinic", "PBEsol": "monoclinic", "LDA": "monoclinic", "HSE06": "antipolar or monoclinic (within 2 meV)"}, "changes": {"from": "HfO2, as a (111) film at 0% biaxial strain", "the monoclinic (P2₁/c) phase's energy over that of the polar phase in the film's named orientation, in meV per formula unit": {"methods_agree_on_the_sign": "yes", "note": "In the other case a cell that this rests on has partly collapsed towards another phase or variant."}, "the antipolar orthorhombic (Pbca) phase's energy over that of the polar phase in the film's named orientation, in meV per formula unit": {"r²SCAN+rVV10": 10.3, "r²SCAN": 11.6, "PBEsol": 9.3, "LDA": 8.4, "HSE06": 10.9, "methods_agree_on_the_sign": "yes"}, "the best-oriented polar phase's energy over that of the polar phase in the film's named orientation, in meV per formula unit": {"r²SCAN+rVV10": 0.0, "r²SCAN": 0.0, "PBEsol": 0.0, "LDA": 0.0, "HSE06": 0.0, "methods_agree_on_the_sign": "too close to tell"}, "the polar phase's gap, in eV": {"r²SCAN+rVV10": -0.07, "r²SCAN": -0.03, "PBEsol": -0.05, "LDA": -0.08, "HSE06": -0.06, "methods_agree_on_the_sign": "too close to tell"}, "the polar phase's last filled and first empty levels, in eV": {"HSE06": [0.0, -0.06]}}, "phases": {"polar orthorhombic (Pca2₁)": {"search": "PET-MAD relaxed 1 start, of which 1 kept this phase, and r²SCAN+rVV10 refined 1.", "r²SCAN+rVV10": {"a_b_c_A": [5.281, 5.06, 5.076], "angles_deg": [91.4, 91.4, 91.3], "volume_per_cation_site_A3": 33.88, "by_element": {"Hf": {"coordination": 6.7, "bond_A": 2.142, "bader_charge_e": 2.74}, "O": {"coordination": 3.4, "bond_A": 2.141, "bader_charge_e": -1.37}}, "mean_anion_shifts_from_fluorite_A": {"tetragonal_along_a": 0.361, "polar_along_c": 0.266, "antipolar_along_c": 0.269}, "mean_stress_in_the_plane_GPa": 7.1}, "r²SCAN": {"a_b_c_A": [5.299, 5.071, 5.091], "angles_deg": [91.5, 91.4, 91.2]}, "PBEsol": {"a_b_c_A": [5.277, 5.059, 5.073], "angles_deg": [91.5, 91.4, 91.3]}, "LDA": {"a_b_c_A": [5.229, 5.018, 5.029], "angles_deg": [91.5, 91.4, 91.3]}, "gap_eV": {"r²SCAN+rVV10": 4.91, "r²SCAN": 4.95, "PBEsol": 4.33, "LDA": 4.29, "HSE06": 6.08}}, "monoclinic (P2₁/c)": {"search": "PET-MAD relaxed 3 starts, of which 3 kept this phase, and r²SCAN+rVV10 refined 2.", "r²SCAN+rVV10": {"a_b_c_A": [5.094, 5.301, 4.931], "angles_deg": [90.3, 95.3, 90.7], "volume_per_cation_site_A3": 33.14, "by_element": {"Hf": {"coordination": 6.7, "bond_A": 2.124, "bader_charge_e": 2.72}, "O": {"coordination": 3.4, "bond_A": 2.122, "bader_charge_e": -1.36}}, "mean_stress_in_the_plane_GPa": -2.5}, "r²SCAN": {"a_b_c_A": [5.114, 5.31, 4.946], "angles_deg": [90.3, 95.3, 90.6]}, "PBEsol": {"a_b_c_A": [5.092, 5.303, 4.926], "angles_deg": [90.3, 95.4, 90.6]}, "LDA": {"a_b_c_A": [5.043, 5.263, 4.884], "angles_deg": [90.2, 95.4, 90.6]}, "gap_eV": {"r²SCAN+rVV10": 4.78, "r²SCAN": 4.78, "PBEsol": 4.16, "LDA": 4.14, "HSE06": 5.91}, "last_filled_and_first_empty_levels'_shifts_from_the_polar_phase_eV": {"HSE06": [-0.16, -0.33]}}, "antipolar orthorhombic (Pbca)": {"search": "PET-MAD relaxed 4 starts, of which 4 kept this phase, and r²SCAN+rVV10 refined 3.", "r²SCAN+rVV10": {"a_b_c_A": [5.266, 5.046, 5.085], "angles_deg": [91.5, 91.4, 91.6], "volume_per_cation_site_A3": 33.74, "by_element": {"Hf": {"coordination": 6.8, "bond_A": 2.149, "bader_charge_e": 2.74}, "O": {"coordination": 3.5, "bond_A": 2.148, "bader_charge_e": -1.37}}, "mean_stress_in_the_plane_GPa": 8.7}, "r²SCAN": {"a_b_c_A": [5.278, 5.06, 5.1], "angles_deg": [91.5, 91.5, 91.6]}, "PBEsol": {"a_b_c_A": [5.264, 5.045, 5.082], "angles_deg": [91.5, 91.5, 91.6]}, "LDA": {"a_b_c_A": [5.22, 5.004, 5.037], "angles_deg": [91.5, 91.4, 91.6]}, "gap_eV": {"r²SCAN+rVV10": 4.73, "r²SCAN": 4.72, "PBEsol": 4.14, "LDA": 4.13, "HSE06": 5.89}, "last_filled_and_first_empty_levels'_shifts_from_the_polar_phase_eV": {"HSE06": [-0.07, -0.26]}}, "tetragonal (P4₂/nmc)": {"search": "PET-MAD relaxed 3 starts, of which 3 kept this phase, and r²SCAN+rVV10 refined 1.", "not_found": "In r²SCAN+rVV10 it relaxed to a structure nearer to the polar phase. It ended 0.04 Å rms from the pure polar phase, with 0 atoms over 0.7 Å from its sites, and 6% of the way to the Pbcn phase. That end lies at +0.0 meV per formula unit from the polar phase."}, "non-polar orthorhombic (Pbcn)": {"search": "PET-MAD relaxed 4 starts, of which 2 kept this phase, and r²SCAN+rVV10 refined 1.", "r²SCAN+rVV10": {"a_b_c_A": [5.539, 5.179, 4.996], "angles_deg": [91.0, 89.3, 87.2], "volume_per_cation_site_A3": 35.77, "by_element": {"Hf": {"coordination": 5.8, "bond_A": 2.085, "bader_charge_e": 2.74}, "O": {"coordination": 2.9, "bond_A": 2.085, "bader_charge_e": -1.37}}, "mean_stress_in_the_plane_GPa": 0.6}, "r²SCAN": {"a_b_c_A": [5.561, 5.195, 5.004], "angles_deg": [91.0, 89.3, 87.1]}, "PBEsol": {"a_b_c_A": [5.54, 5.176, 4.996], "angles_deg": [91.0, 89.2, 87.2]}, "gap_eV": {"r²SCAN+rVV10": 5.32, "r²SCAN": 5.29, "PBEsol": 4.68, "HSE06": 6.48}, "last_filled_and_first_empty_levels'_shifts_from_the_polar_phase_eV": {"HSE06": [-0.27, 0.13]}}, "best-oriented polar": {"search": "PET-MAD relaxed 5 starts, of which 5 kept this phase, and r²SCAN+rVV10 refined 1.", "r²SCAN+rVV10": {"a_b_c_A": [5.281, 5.06, 5.076], "angles_deg": [91.4, 91.4, 91.3], "volume_per_cation_site_A3": 33.88, "by_element": {"Hf": {"coordination": 6.7, "bond_A": 2.142, "bader_charge_e": 2.74}, "O": {"coordination": 3.4, "bond_A": 2.141, "bader_charge_e": -1.37}}, "mean_stress_in_the_plane_GPa": 7.1}, "r²SCAN": {"a_b_c_A": [5.299, 5.071, 5.091], "angles_deg": [91.5, 91.4, 91.2]}, "PBEsol": {"a_b_c_A": [5.277, 5.059, 5.073], "angles_deg": [91.5, 91.4, 91.3]}, "LDA": {"a_b_c_A": [5.229, 5.018, 5.029], "angles_deg": [91.5, 91.4, 91.3]}, "gap_eV": {"r²SCAN+rVV10": 4.91, "r²SCAN": 4.95, "PBEsol": 4.33, "LDA": 4.29, "HSE06": 6.08}, "last_filled_and_first_empty_levels'_shifts_from_the_polar_phase_eV": {"HSE06": [0.0, 0.0]}}}, "r²SCAN+rVV10_structure_of_the_polar_phase": {"cell_A": [[10.561, -0.12, -0.137], [-0.11, 10.118, -0.137], [-0.11, -0.12, 10.151]], "fractional_positions": {"Hf": "0.0164 0.0099 0.9996; 0.0164 0.0099 0.4996; 0.9845 0.2420 0.2517; 0.9845 0.2420 0.7517; 0.0164 0.5099 0.9996; 0.0164 0.5099 0.4996; 0.9845 0.7420 0.2517; 0.9845 0.7420 0.7517; 0.2332 0.0061 0.2493; 0.2332 0.0061 0.7493; 0.2658 0.2419 0.9995; 0.2658 0.2419 0.4995; 0.2332 0.5061 0.2493; 0.2332 0.5061 0.7493; 0.2658 0.7419 0.9995; 0.2658 0.7419 0.4995; 0.5164 0.0099 0.9996; 0.5164 0.0099 0.4996; 0.4845 0.2420 0.2517; 0.4845 0.2420 0.7517; 0.5164 0.5099 0.9996; 0.5164 0.5099 0.4996; 0.4845 0.7420 0.2517; 0.4845 0.7420 0.7517; 0.7332 0.0061 0.2493; 0.7332 0.0061 0.7493; 0.7658 0.2419 0.9995; 0.7658 0.2419 0.4995; 0.7332 0.5061 0.2493; 0.7332 0.5061 0.7493; 0.7658 0.7419 0.9995; 0.7658 0.7419 0.4995", "O": "0.1375 0.1421 0.1253; 0.1148 0.1419 0.3744; 0.1375 0.1421 0.6253; 0.1148 0.1419 0.8744; 0.0661 0.4069 0.1760; 0.1819 0.4076 0.4275; 0.0661 0.4069 0.6760; 0.1819 0.4076 0.9275; 0.1375 0.6421 0.1253; 0.1148 0.6419 0.3744; 0.1375 0.6421 0.6253; 0.1148 0.6419 0.8744; 0.0661 0.9069 0.1760; 0.1819 0.9076 0.4275; 0.0661 0.9069 0.6760; 0.1819 0.9076 0.9275; 0.3863 0.1063 0.1241; 0.3652 0.1057 0.3750; 0.3863 0.1063 0.6241; 0.3652 0.1057 0.8750; 0.3175 0.3408 0.1792; 0.4312 0.3405 0.4282; 0.3175 0.3408 0.6792; 0.4312 0.3405 0.9282; 0.3863 0.6063 0.1241; 0.3652 0.6057 0.3750; 0.3863 0.6063 0.6241; 0.3652 0.6057 0.8750; 0.3175 0.8408 0.1792; 0.4312 0.8405 0.4282; 0.3175 0.8408 0.6792; 0.4312 0.8405 0.9282; 0.6375 0.1421 0.1253; 0.6148 0.1419 0.3744; 0.6375 0.1421 0.6253; 0.6148 0.1419 0.8744; 0.5661 0.4069 0.1760; 0.6819 0.4076 0.4275; 0.5661 0.4069 0.6760; 0.6819 0.4076 0.9275; 0.6375 0.6421 0.1253; 0.6148 0.6419 0.3744; 0.6375 0.6421 0.6253; 0.6148 0.6419 0.8744; 0.5661 0.9069 0.1760; 0.6819 0.9076 0.4275; 0.5661 0.9069 0.6760; 0.6819 0.9076 0.9275; 0.8863 0.1063 0.1241; 0.8652 0.1057 0.3750; 0.8863 0.1063 0.6241; 0.8652 0.1057 0.8750; 0.8175 0.3408 0.1792; 0.9312 0.3405 0.4282; 0.8175 0.3408 0.6792; 0.9312 0.3405 0.9282; 0.8863 0.6063 0.1241; 0.8652 0.6057 0.3750; 0.8863 0.6063 0.6241; 0.8652 0.6057 0.8750; 0.8175 0.8408 0.1792; 0.9312 0.8405 0.4282; 0.8175 0.8408 0.6792; 0.9312 0.8405 0.9282"}}, "notes_on_the_results": {"doubts": ["In LDA, the Pbcn phase relaxed to a structure nearer to the polar phase. It ended 0.03 Å rms from the pure polar phase, with 0 atoms over 0.7 Å from its sites, and 3% of the way to another variant of it."]}, "run_times": ["one phase's search with PET-MAD, and its r²SCAN+rVV10 relaxations in our DFT code, 5 runs (96 atoms): 79 to 106 s each on 4 vCPUs (AMD EPYC).", "tighter r²SCAN+rVV10 relaxations of the phases in our DFT code, 6 runs (96 atoms): 50 to 600 s each on 8 vCPUs (AMD EPYC, Intel Xeon).", "one phase's r²SCAN+rVV10 relaxations in our DFT code as a clamped film, with starts and steps from PET-MAD, 6 runs (96 atoms): 99 to 271 s each on 4 vCPUs (AMD EPYC).", "r²SCAN+rVV10 single points in our DFT code, with a search for lower electronic states and Bader charges (96 atoms): 1,507 s on 8 vCPUs (AMD EPYC).", "the phases, bands and saddle relaxed again in r²SCAN, in our DFT code, with steps from PET-MAD (96 atoms): 3,274 s on 4 vCPUs (AMD EPYC).", "tighter r²SCAN relaxations of the phases in our DFT code (96 atoms): 249 s on 8 vCPUs (AMD EPYC).", "r²SCAN single points in our DFT code, with a search for lower electronic states (96 atoms): 573 s on 8 vCPUs (AMD EPYC).", "the phases, bands and saddle relaxed again in PBEsol, in our DFT code, with steps from PET-MAD (96 atoms): 1,806 s on 4 vCPUs (AMD EPYC).", "tighter PBEsol relaxations of the phases in our DFT code (96 atoms): 437 s on 8 vCPUs (Intel Xeon).", "PBEsol single points in our DFT code, with a search for lower electronic states (96 atoms): 131 s on 8 vCPUs (AMD EPYC).", "the phases, bands and saddle relaxed again in LDA, in our DFT code, with steps from PET-MAD (96 atoms): 2,533 s on 4 vCPUs (AMD EPYC).", "tighter LDA relaxations of the phases in our DFT code (96 atoms): 1,458 s on 8 vCPUs (Intel Xeon).", "LDA single points in our DFT code, with a search for lower electronic states (96 atoms): 128 s on 8 vCPUs (AMD EPYC).", "HSE06 single points in our DFT code, with a search for lower electronic states (96 atoms): 77 s on one H200.", "HSE06 single points in our DFT code, with a search for lower electronic states (96 atoms): 81 s on one H100."]}